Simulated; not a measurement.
{"formula": "CsLiMnSe2", "space_group": "I-4m2", "property": "relaxed structure and formation energy", "method": {"name": "r²SCAN+rVV10", "program": "dft"}, "notes": ["A learned potential took the relaxation's first steps, and DFT finished it. No distortion of lower symmetry was looked for, except any that an order of spins or orbitals brings, so the crystal may be unstable against one.", "The hull is built from a list of measured and predicted phases of these elements, in the same method. Most of those were relaxed by a learned potential and then loosely by DFT, which in a few left the potential's cell as it was.", "In our tests the cohesive energies of 22 transition metals missed by 0.4 eV per atom on average, and a compound carries its elements' errors in proportion.", "Our list of phases has no other structure of this formula, so none was compared.", "Its gap is called direct or indirect in the zone of the magnetic cell, which is twice as large as the crystal's primitive cell and folds its bands.", "Without a U, the gap in r²SCAN+rVV10 of a compound with moments on an open d shell can be several times too narrow.", "r²SCAN+rVV10 can choose the wrong magnetic order, or give one to a crystal that really has none."], "values": {"formation_energy_eV_per_atom": -1.345, "energy_above_hull_meV_per_atom": 0, "cohesive_energy_eV_per_atom": 3.6, "band_gap_eV": 2.38, "gap_is_direct": false, "least_direct_gap_eV": 2.63, "density_g_per_cm3": 4.46, "volume_Å3_per_atom": 26.26, "magnetic_order": "antiferromagnetic", "kind_of_order_is_decided_in_this_method": true, "net_moment_μB_per_formula_unit": 0.0, "dimensions_of_bonding": 3, "is_polar": false, "nearest_neighbours_Å": {"Li–Se": 2.55, "Mn–Se": 2.55, "Cs–Se": 3.74}, "neighbours": {"Cs": "8 Se at 3.74 Å [CsSe₈ cube]", "Li": "4 Se at 2.55 Å and 4 Mn at 3.01 Å [LiSe₄ tetrahedron, angles 107 to 114°]", "Mn": "4 Se at 2.55 Å and 4 Li at 3.01 Å [MnSe₄ tetrahedron, angles 107 to 114°]", "Se": "2 Li at 2.55 Å, 2 Mn at 2.55 Å and 4 Cs at 3.74 Å"}, "lowest_mixture_of_other_formulas": [{"formula": "Cs2Mn3Se4", "space_group": "Ibam", "share_of_atoms": 0.45, "formation_energy_eV_per_atom": -1.233, "structure_is_from": "the Materials Project"}, {"formula": "Li2Se", "space_group": "Fm-3m", "share_of_atoms": 0.3, "formation_energy_eV_per_atom": -1.42, "structure_is_from": "the Materials Project"}, {"formula": "Cs2MnSe2", "space_group": "Ibam", "share_of_atoms": 0.25, "formation_energy_eV_per_atom": -1.316, "structure_is_from": "the Materials Project"}], "energy_above_that_mixture_meV_per_atom": -35}, "structure": {"cell": {"a": 4.264, "c": 14.447}, "sites": [["Cs", "2a", 0, 0, 0], ["Li", "2c", 0, 0.5, 0.25], ["Mn", "2d", 0, 0.5, 0.75], ["Se", "4e", 0, 0, 0.3465]], "relaxed_in": "r²SCAN+rVV10", "before_relaxation": {"source": "a calculated one, made by putting other elements into a structure from the Materials Project or the Crystallography Open Database and relaxing it with the learned potential PET-OMat", "space_group": "I-4m2", "cell": {"a": 4.337, "c": 14.681}, "sites": [["Cs", "2a", 0, 0, 0], ["Li", "2c", 0, 0.5, 0.25], ["Mn", "2d", 0, 0.5, 0.75], ["Se", "4e", 0, 0, 0.3446]]}}, "notes_on_the_results": {"notes": ["Through its 4 Se, Li shares edges with 4 Mn, and corners with 4 Li (Li–Se–Li 114°). Through its 4 Se, Mn shares edges with 4 Li, and corners with 4 Mn (Mn–Se–Mn 114°). That count leaves out Cs.", "The formation energy is relative to bcc Cs, bcc Li, antiferromagnetic δ-Mn (lower in r²SCAN+rVV10 than its usual form) and trigonal Se.", "The relaxed crystal is itself among the listed phases, one from OQMD."], "on_the_method": {"known_error": "On compounds with a large volume per atom in our tests, it missed measured formation enthalpies by 0.06 eV per atom and volumes by 1.7% on average. Its competing phases and elements may have used any of our builds. Put on one zero, their energies agreed within 0.13 meV per atom in nine of ten, but about one magnetic run in fifty ended in another state."}}, "run_times": {"relaxation_and_ground_state": ["The learned potential PET-OMat, first guess at the structure, which DFT may not use (5 atoms): 8 s on 4 vCPUs (AMD EPYC).", "r²SCAN+rVV10 single point, 7 runs (spin-polarised): from 10 s (5 atoms, 64 k-points, light settings) to 22 s (5 atoms, 288 k-points) on 4 vCPUs (Intel Xeon), summing to 96 s.", "r²SCAN+rVV10 single point (10 atoms, 144 k-points, spin-polarised): 14 s on 16 vCPUs (Intel Xeon).", "r²SCAN+rVV10 relaxation (5 atoms, 64 k-points, spin-polarised, 5 steps): 21 s on 4 vCPUs (Intel Xeon).", "r²SCAN+rVV10 relaxation (10 atoms, 36 k-points, spin-polarised, 5 steps): 12 s on 16 vCPUs (Intel Xeon).", "r²SCAN+rVV10 single point with band energies, 3 runs (10 atoms, 144 k-points, spin-polarised): from 14 s (bands at 7 k-points) to 31 s (bands at 64 k-points) on 16 vCPUs (Intel Xeon), summing to 74 s.", "Together these used 35 vCPU-minutes."]}}